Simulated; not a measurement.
{"formula": "In7AlAs8", "space_group": "F-43m", "property": "pair of antisites", "of": {"defect": "Al and In on each other's sites", "charge": 0}, "method": {"name": "r²SCAN+rVV10 supercell, relaxed in a fixed cell", "program": "dft", "known_error": "It wasn't checked against measurement; in seven tests a larger cell changed it by up to 0.34 eV, and may change it by more where the two atoms aren't neighbours or leave their sites."}, "notes": ["Two nearby atoms of unlike elements, from among Al, As and In, were exchanged in a supercell of 64 atoms that repeats every 12.1 Å, and all atoms were relaxed in the fixed cell.", "Only the neutral defect was calculated, though in a crystal with a gap a charged one may cost less.", "An element's sites are numbered in the order in which the structure lists them."], "caution": "The crystal's structure or ground state is in some doubt; see the notes after the results.", "structure": {"cell": {"a": 12.055}, "sites": [["In", "4a", 0, 0, 0], ["In", "24g", 0.0007, 0.25, 0.25], ["Al", "4b", 0.5, 0.5, 0.5], ["As", "16e", 0.3804, 0.3804, 0.3804], ["As", "16e", 0.875, 0.875, 0.875]], "relaxed_in": "r²SCAN+rVV10", "starting_structure": "an ordered model of a disordered alloy, made by putting other elements into a structure from the Materials Project or the Crystallography Open Database and relaxing it with the learned potential PET-OMat"}, "values": {"energy_to_exchange_two_nearby_atoms_eV": -0.2}, "ground_state": {"method": "r²SCAN+rVV10", "program": "dft", "energy_above_hull_meV_per_atom": 8, "magnetic_order": "none"}, "notes_on_the_results": {"notes": ["The cheapest pair is Al–In1 (6.03 Å), whose exchange takes −0.20 eV. Since that is below zero, the crystal is lower with some atoms exchanged than in this order.", "The mean distance to the atoms that were nearest to each site goes from 2.50 to 2.65 Å with In on Al's site (4 As) and from 2.61 to 2.46 Å with Al on In1's site (4 As).", "The crystal's gap in r²SCAN+rVV10 is 0.41 eV, and the swap leaves no level deep in it, and no free electrons or holes.", "A learned potential (PET-OMat) gave DFT its first guesses, and found no other low minimum by pushing the atoms around this pair, leaving aside any in which it goes back. Also relaxed: Al–In2 (4.26 Å), 0.07 eV higher. Further pairs were relaxed only with that potential, which puts As2–In1 (2.61 Å), As1–In2 (2.64 Å), As2–In2 (2.61 Å) and 3 more higher, though it can misrank them.", "The remaining notes are on the crystal's structure and ground state.", "In r²SCAN+rVV10, a gap as narrow as this crystal's is often half the real one, or less."]}, "run_times": {"this_property": ["The learned potential PET-OMat, relaxations of a supercell with an antisite pair (64 atoms, 8 defect positions): 26 s on 16 vCPUs (AMD EPYC).", "r²SCAN+rVV10 relaxation in a fixed cell, 3 runs (64 atoms, 2×2×2 k-mesh, 4 steps): 58 to 62 s each on 16 vCPUs (AMD EPYC), summing to 3.0 min.", "r²SCAN+rVV10 single point, 6 runs (64 atoms): from 57 s (2×2×2 k-mesh, spin-polarised) to 79 s (3×3×3 k-mesh) on 16 vCPUs (AMD EPYC), summing to 6.7 min.", "r²SCAN+rVV10 single point, 2 runs (16 atoms): 16 s (32 k-points) and 21 s (108 k-points) on 4 vCPUs (AMD EPYC).", "Together these used 2.7 vCPU-hours.", "Its runs, timed or not, include those on the perfect crystal."]}}